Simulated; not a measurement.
{"formula": "Mn2Rh3Pt4", "space_group": "C2/m", "property": "electric field gradients and quadrupole couplings", "method": {"name": "r²SCAN", "program": "dft", "known_error": "These runs use the DFT code's usual PAW data, as the ground state did."}, "notes": ["The gradients are for atoms at rest. Vzz is the tensor's principal value of largest size. A coupling is the size of eQVzz/h, for the isotope's tabulated quadrupole moment Q (Stone, IAEA, INDC(NDS)-0833, 2021). A site's number counts its element's sites in the structure's order.", "Spin–orbit coupling is left out, which can move the gradients at and beside Pt. In our tests it moved some heavy elements' by next to nothing, and Bi's in Bi₂Se₃ by over half.", "The gradients are those of the magnetic state, whose order, uneven filling of the orbitals or slight distortion can give a site a gradient or an asymmetry that the structure's symmetry forbids. Where it makes a site's atoms differ, the largest is given. An NQR line leaves out the hyperfine field of that order, which would split it.", "The remaining notes are on the crystal's structure and ground state.", "r²SCAN can give a metal moments that are too large, or that the real one lacks, and can choose the wrong order."], "caution": "Some of these results are doubtful; see the notes after them.", "structure": {"cell": {"a": 8.657, "b": 3.869, "c": 8.211, "beta": 108.43}, "sites": [["Mn", "4i", 0.3337, 0, 0.7771], ["Rh", "2a", 0, 0, 0], ["Rh", "4i", 0.3336, 0, 0.4495], ["Pt", "4i", 0.0003, 0, 0.6681], ["Pt", "4i", 0.3324, 0, 0.1107]], "relaxed_in": "r²SCAN", "starting_structure": "a calculated one from the Alexandria database"}, "values": {"sites": {"Mn": {"Vzz_1e21_V_per_m2": -0.27, "asymmetry": 0.6, "isotope": "55Mn", "quadrupole_coupling_size_MHz": 2.13, "highest_NQR_line_MHz": 0.601}, "Rh1": {"Vzz_1e21_V_per_m2": -1.19, "asymmetry": 0.73}, "Rh2": {"Vzz_1e21_V_per_m2": 2.22, "asymmetry": 0.96}, "Pt1": {"Vzz_1e21_V_per_m2": 3.15, "asymmetry": 0.81, "Vzz_axis": "at 43° to its shortest bond (to Rh)"}, "Pt2": {"Vzz_1e21_V_per_m2": 3.7, "asymmetry": 0.44, "Vzz_axis": "at 33° to its shortest bond (to Rh)"}}}, "ground_state": {"method": "r²SCAN", "program": "dft", "energy_above_hull_meV_per_atom": 54, "magnetic_order": "antiferromagnetic"}, "notes_on_the_results": {"notes": ["By Löwdin's projections in the DFT code, Pt1's d orbitals hold 8.96 electrons, and dxy + dx²−y² − (dxz + dyz)/2 − dz² is −0.04, with z along the axis of Vzz; Pt2's d orbitals hold 8.97 electrons, and dxy + dx²−y² − (dxz + dyz)/2 − dz² is −0.04, with z along the axis of Vzz. These counts move charge from anions to cations, so they compare only between sites with like neighbours, and to about 0.03 electron. A positive imbalance makes Vzz more positive, but uneven p orbitals, which aren't counted, often outweigh it.", "The gradient at Pt1 and Pt2 is what is left of large parts that cancel.", "At Mn, Rh1 and Rh2, a coarser mesh of k-points may change the gradient by up to a quarter, or by 0.04 × 10²¹ V/m² where it is small.", "We haven't compared a gradient at Pt1 and Pt2 with measurement, so the known error doesn't cover it.", "Where the asymmetry is near 1, Vzz's sign and axis say little."]}, "run_times": {"this_property": ["r²SCAN single point with electric field gradients (18 atoms, 720 k-points, spin-polarised): 3.0 min on 16 vCPUs (Intel Xeon).", "r²SCAN single point with electric field gradients on a coarser k-mesh as a check (18 atoms, 350 k-points, spin-polarised): 46 s on 16 vCPUs (Intel Xeon).", "r²SCAN single point (18 atoms, 350 k-points, spin-polarised): 85 s on 16 vCPUs (AMD EPYC).", "Together these used 83 vCPU-minutes."]}}